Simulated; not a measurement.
{"formula": "CuGeO3", "space_group": "P2_1/c", "property": "band gap and magnetic moments under pressure", "method": {"name": "r²SCAN, from cells of slightly less and more volume with the shape and atoms relaxed, at 0 K", "program": "dft", "known_error": "In our tests of r²SCAN on nine mostly stiff crystals without moments, the gap's dE/d ln V was on average 1.0 eV from the measured one and its dE/dP 7 meV per GPa, though a soft crystal's error per GPa can be many times that, and those tests say nothing of a magnet's slopes."}, "notes": ["The remaining notes are on the crystal's structure and ground state.", "A real form can lie above another if it is made at high pressure or temperature. DFT can also misrank two forms, as r²SCAN puts rutile above anatase, and hcp Co above bcc.", "r²SCAN can choose the wrong magnetic order, or give one to a crystal that really has none."], "caution": "The crystal's structure or ground state is in some doubt; see the notes after the results.", "values": {"gap_slope_with_pressure_meV_per_GPa": 9.7, "gap_slope_with_log_volume_eV": -1.73, "least_direct_gap_slope_with_log_volume_eV": -2.03, "log_moment_slope_with_log_volume": -0.12, "hydrostatic_bulk_modulus_GPa": 178}, "measured": ["Measured on CuGeO3 (Pmma): bulk modulus 40 GPa.", "Measured on CuGeO3 (orthorhombic, Pmma): bulk modulus 39.5 GPa (hydrostatic pressure medium, high-pressure X-ray diffraction)."], "structure": {"cell": {"a": 4.854, "b": 6.745, "c": 6.254, "beta": 93.64}, "sites": [["Cu", "2a", 0, 0, 0], ["Cu", "2c", 0, 0, 0.5], ["Ge", "4e", 0.4966, 0.2026, 0.2534], ["O", "4e", 0.1517, 0.1133, 0.2541], ["O", "4e", 0.3286, 0.697, 0.5004], ["O", "4e", 0.3421, 0.0449, 0.6837]], "relaxed_in": "r²SCAN", "starting_structure": "a calculated one from the Materials Project"}, "ground_state": {"method": "r²SCAN", "program": "dft", "energy_above_hull_meV_per_atom": 80, "band_gap_eV": 1.19, "magnetic_order": "antiferromagnetic", "kind_of_order_is_decided_in_this_method": false}, "notes_on_the_results": {"notes": ["With 2% less and more volume (steps of 0.02 in ln V), and the shape and atoms relaxed, in the same magnetic order, the pressure changes by +3.74 and −3.39 GPa, which is a bulk modulus of 178 GPa. Each 1% of volume changes a by 0.43%, b by 0.34% and c by 0.24%, and the angles too.", "The r²SCAN gap changes by +33 meV when squeezed and by −36 meV when stretched, so dE/d ln V is −1.73 eV and dE/dP is 9.7 meV per GPa.", "The least direct gap changes by +38 meV when squeezed and by −43 meV when stretched, so its dE/d ln V is −2.03 eV and its dE/dP is 11.4 meV per GPa.", "The integral of the spin density's size, which is 0.19 μB per atom, changes by +0.21% when squeezed and by −0.26% when stretched, so d ln m/d ln V is −0.12.", "The remaining notes are on the crystal's structure and ground state.", "Another structure of this formula, a measured one (COD 1539510) in space group Pmma, lies 44 meV per atom below the crystal.", "The magnetic order is undecided, since the lowest states are too close to rank with confidence.", "Without a U, the gap in r²SCAN of a compound with moments on an open d shell can be several times too narrow."]}, "run_times": {"this_property": ["r²SCAN relaxation in a fixed cell, 7 runs (40 atoms, 96 k-points, spin-polarised): from 32 s (1 step) to 61 s (4 steps) on 16 vCPUs (AMD EPYC), summing to 5.3 min.", "r²SCAN single point with band energies, 3 runs (40 atoms, 96 k-points, spin-polarised): from 36 s (bands at 36 k-points) to 56 s (bands at 51 k-points) on 16 vCPUs (AMD EPYC), summing to 2.1 min.", "Together these used 2.0 vCPU-hours."]}}